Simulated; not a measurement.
{"formula": "Sc4ZnC2S", "space_group": "P-6m2", "property": "altermagnetism and spin splitting", "method": {"name": "r²SCAN", "program": "dft", "known_error": "Its classing of a given order agreed with a second analysis for all 137 antiferromagnets in our tests, so it is as sure as the calculated order and structure."}, "notes": ["These values belong to the calculated collinear order, which may well not be the real one, and another order would have others.", "The remaining notes are on the crystal's structure and ground state.", "r²SCAN can give a metal moments that are too large, or that the real one lacks, and can choose the wrong order."], "caution": "The crystal's structure or ground state is in some doubt; see the notes after the results.", "structure": {"cell": {"a": 3.401, "c": 12.983}, "sites": [["Sc", "2g", 0, 0, 0.3643], ["Sc", "2h", "1/3", "2/3", 0.1767], ["Zn", "1a", 0, 0, 0], ["C", "2i", "2/3", "1/3", 0.2683], ["S", "1d", "1/3", "2/3", 0.5]], "relaxed_in": "r²SCAN", "starting_structure": "a calculated one from the Open Quantum Materials Database"}, "values": {"is_altermagnet": false, "largest_spin_moment_within_a_sphere_μB": 0.19}, "ground_state": {"method": "r²SCAN", "program": "dft", "energy_above_hull_meV_per_atom": 82, "magnetic_order": "antiferromagnetic", "kind_of_order_is_decided_in_this_method": false}, "notes_on_the_results": {"notes": ["In the calculated order, spins are parallel out to 8.21 Å, and opposed in all of the Sc2–Sc2 pairs at 8.39 Å and in none of the Sc2–Zn pairs at 8.86 Å. An element's sites are numbered as they come in the structure. The real crystal's pattern can be another.", "It isn't an altermagnet, since a translation takes one spin's atoms to the other's, which makes the two spins' bands the same at every k-point. None of the orders that were searched is one.", "The remaining notes are on the crystal's structure and ground state.", "The magnetic order is undecided, since the lowest states are too close to rank with confidence."]}}